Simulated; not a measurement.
{"material": "YCuAl", "space_group": "P-62m (189)", "method": "Plane-wave PAW DFT in our DFT code, on a perfect, fully ordered crystal, which may really be disordered, or stable only at another pressure or temperature. The main method, r²SCAN, relaxed it at 0 K within its space group, and searched its primitive cell for a lower electronic or magnetic state. Its Fermi surface is in r²SCAN, PBEsol, LAK (the meta-GGA of Lebeda, Aschebrock and Kümmel), HSE06 and r²SCAN with spin–orbit coupling, all from that structure and any moments, with no further search. Spin–orbit coupling is left out unless it's named. The interpolated bands were cut into sheets at a row of energies, for a thermal mean at 295 K, and Chambers's formula was summed over the electrons' semiclassical orbits on them, without magnetic breakdown. Except in any section on phonons, the scattering isn't calculated. Every state is assumed to have either the same mean free path λ or the same relaxation time, whose size then cancels from the weak-field Hall coefficient. In r²SCAN with spin–orbit coupling the sheets are the program's coarser ones, since the run with the usual ones failed. The Hall tensors for assumed scattering in r²SCAN with spin–orbit coupling, at 295 K, and any bands' parts of them, come instead from further runs, in which our own code summed the weak-field limit of Chambers's formula over the sheets' triangles, with no orbits. Those sheets were cut at the usual accuracy.", "definitions": "The Hall tensor R is that of E = (R B) × J, and is negative for electrons. Its mean is a third of its trace. The Hall density is 1/|eR|, from that mean, and counts the carriers only for a single round pocket. ρλ is the resistivity times an equal path, and its mean is that of the mean conductivity. The Hall mobility is the size of the mean R over the mean resistivity, so in an anisotropic metal it mixes directions. It's left out where the anisotropy is extreme, or puts it above the mobility for every choice of axes. The ballistic conductance is per area of the named plane. x lies along a, y in the plane of a and b, and z at right angles to both.", "tests": "Our tests, as shares of a Hall tensor's largest component (or of 0.5e-10 m³/C, if that is more), for assumed scattering: in the main method, finer meshes and sheets moved about 4,000 metals' tensors at 0 K by a median 0.3%, about one in 100 by over 10%, and the worst by 56%. Our own sum over the triangles stands in for the orbits where the usual sheets failed, where ρλ differs over tenfold between directions, or where the tensors at 0 and 295 K lie very far apart. In PBEsol, VASP with BoltzTraP2 repeated 131 cells of up to 8 atoms within a median 2.5% for equal paths and 5% for equal times, though a tenth were over about 20% off, and the worst 73%. The finer settings moved the mean transverse magnetoresistance at 100 T nm by a median 0.3% of itself and up to 20%, where it's over 0.001%. HSE06's k-mesh is twice as coarse as the others', and neither it nor the phonons' meshes were tested.", "lab_check": "Our Hall coefficients missed their lab check, which was fixed beforehand for equal paths. In 15 nonmagnetic compounds at room temperature, two of them silicides and none an aluminide, the main method's differed from the measured ones by a median 59%, with one sign wrong, and 5 of 14 elements' signs were wrong too. For equal times the compounds' differed by 57%, with no sign wrong. With the phonons' own scattering they differed by 39%, with no sign wrong, in the 14 that gave a value. Most of the measurements are of films or were read off figures, and three doubtful ones were left out. Other studies of three of our worst misses, which we looked for only afterwards, differ from those used by up to tenfold and lie nearer to ours, so these figures may overstate our errors up to twofold.", "series": ["Crystals in P-62m with 3 Al, 3 Y and 1+2 X in the primitive cell: Hall coefficients"], "doubts": ["Some of these results are doubtful; see the notes after them."], "with_the_phonons'_scattering": "Its phonons weren't calculated, so its stability is unchecked too.", "Hall_coefficient_at_295_K_for_assumed_scattering_1e-10_m3_C": {"r²SCAN": {"equal_mean_free_paths": {"field along a": 1.31, "field along c": 0.855, "mean": 1.16}, "equal_relaxation_times": {"field along a": 1.74, "field along c": 4.7, "mean": 2.73}}, "PBEsol": {"equal_mean_free_paths": {"field along a": 1.24, "field along c": 0.975, "mean": 1.15}, "equal_relaxation_times": {"field along a": 2.19, "field along c": 5.99, "mean": 3.46}}, "LAK": {"equal_mean_free_paths": {"field along a": 1.27, "field along c": 1.59, "mean": 1.38}, "equal_relaxation_times": {"field along a": 1.74, "field along c": 5.28, "mean": 2.92}}, "HSE06": {"equal_mean_free_paths": {"field along a": 1.21, "field along c": 1.14, "mean": 1.19}, "equal_relaxation_times": {"field along a": 1.59, "field along c": 4.97, "mean": 2.72}}, "r²SCAN with spin–orbit coupling": {"equal_mean_free_paths": {"field along a": 1.34, "field along c": 0.731, "mean": 1.14}, "equal_relaxation_times": {"field along a": 1.73, "field along c": 4.75, "mean": 2.74}}}, "its_mean_for_equal_paths": {"sign": "All 5 methods with a value have it positive, though they share that assumption.", "range_across_methods_1e-10_m3_C": 0.24, "as_percent_of_their_mean_size": 20.0}, "from_that_mean": {"r²SCAN": {"sign": "as of holes", "Hall_density_1e22_per_cm3": 5.38, "Hall_density_per_atom": 1.02, "Hall_mobility_for_each_nm_of_path_cm2_V_s": 0.797}, "PBEsol": {"sign": "as of holes", "Hall_density_1e22_per_cm3": 5.41, "Hall_density_per_atom": 1.03, "Hall_mobility_for_each_nm_of_path_cm2_V_s": 0.789}, "LAK": {"sign": "as of holes", "Hall_density_1e22_per_cm3": 4.53, "Hall_density_per_atom": 0.861, "Hall_mobility_for_each_nm_of_path_cm2_V_s": 0.934}, "HSE06": {"sign": "as of holes", "Hall_density_1e22_per_cm3": 5.26, "Hall_density_per_atom": 1.0, "Hall_mobility_for_each_nm_of_path_cm2_V_s": 0.803}, "r²SCAN with spin–orbit coupling": {"sign": "as of holes", "Hall_density_1e22_per_cm3": 5.5, "Hall_density_per_atom": 1.05, "Hall_mobility_for_each_nm_of_path_cm2_V_s": 0.776}}, "by_band_in_r²SCAN_for_equal_paths": {"about": "The bands near the Fermi level, upwards in energy, but for those with next to no part. Two that a screw axis sticks together on a face of the zone count as one.", "bands": [{"percent_of_the_conductivity": 1.3, "part_of_the_mean_Hall_coefficient_1e-10_m3_C": 0.292}, {"percent_of_the_conductivity": 11.5, "part_of_the_mean_Hall_coefficient_1e-10_m3_C": 1.38}, {"percent_of_the_conductivity": 30.2, "part_of_the_mean_Hall_coefficient_1e-10_m3_C": -0.784}, {"percent_of_the_conductivity": 24.4, "part_of_the_mean_Hall_coefficient_1e-10_m3_C": -0.01}, {"percent_of_the_conductivity": 32.5, "part_of_the_mean_Hall_coefficient_1e-10_m3_C": 0.288}]}, "magnetoresistance": {"about": "The rise of the resistivity in a field, in % and to no finer than 0.001, for equal paths. It depends only on the field times the path. A mean is over fields and currents along x, y and z. These values have no lab check.", "transverse_mean": {"r²SCAN": {"100 T nm": 2.7, "1000 T nm": 51.0}, "PBEsol": {"100 T nm": 2.7, "1000 T nm": 51.0}, "LAK": {"100 T nm": 2.5, "1000 T nm": 50.0}, "HSE06": {"100 T nm": 2.5, "1000 T nm": 51.0}, "r²SCAN with spin–orbit coupling": {"100 T nm": 2.6, "1000 T nm": 51.0}}, "longitudinal_mean": {"r²SCAN": {"100 T nm": 1.2, "1000 T nm": 20.0}, "PBEsol": {"100 T nm": 1.2, "1000 T nm": 20.0}, "LAK": {"100 T nm": 1.1, "1000 T nm": 19.0}, "HSE06": {"100 T nm": 1.0, "1000 T nm": 19.0}, "r²SCAN with spin–orbit coupling": {"100 T nm": 1.1, "1000 T nm": 20.0}}, "in_r²SCAN_at_100_T_nm": {"field along x": {"current along x": 1.5, "current along y": 3.4, "current along z": 1.8}, "field along y": {"current along x": 3.3, "current along y": 1.6, "current along z": 1.8}, "field along z": {"current along x": 2.9, "current along y": 2.9, "current along z": 0.38}}}, "Fermi_surface": {"r²SCAN": {"rho_lambda_1e-16_ohm_m2": {"along a": 16.7, "along c": 11.6, "mean": 14.6}, "mean_speed_1e5_m_s": 4.49, "ballistic_conductance_1e15_S_m2": {"(0001)": 0.53, "(10-10)": 0.452, "(11-20)": 0.453, "(10-11)": 0.566}}, "PBEsol": {"rho_lambda_1e-16_ohm_m2": {"along a": 16.8, "along c": 11.6, "mean": 14.6}, "mean_speed_1e5_m_s": 4.05, "ballistic_conductance_1e15_S_m2": {"(0001)": 0.531, "(10-10)": 0.449, "(11-20)": 0.45, "(10-11)": 0.564}}, "LAK": {"rho_lambda_1e-16_ohm_m2": {"along a": 17.1, "along c": 11.6, "mean": 14.8}, "mean_speed_1e5_m_s": 4.55, "ballistic_conductance_1e15_S_m2": {"(0001)": 0.528, "(10-10)": 0.443, "(11-20)": 0.445, "(10-11)": 0.56}}, "HSE06": {"rho_lambda_1e-16_ohm_m2": {"along a": 17.2, "along c": 11.5, "mean": 14.8}, "mean_speed_1e5_m_s": 5.17, "ballistic_conductance_1e15_S_m2": {"(0001)": 0.53, "(10-10)": 0.44, "(11-20)": 0.439, "(10-11)": 0.561}}, "r²SCAN with spin–orbit coupling": {"rho_lambda_1e-16_ohm_m2": {"along a": 16.8, "along c": 11.6, "mean": 14.6}, "mean_speed_1e5_m_s": 4.46, "ballistic_conductance_1e15_S_m2": {"(0001)": 0.53, "(10-10)": 0.448, "(11-20)": 0.449, "(10-11)": 0.564}}}, "at_0_K": {"Hall_coefficient_1e-10_m3_C": {"r²SCAN": {"equal_mean_free_paths": {"field along a": 1.52, "field along c": -0.421, "mean": 0.871}, "equal_relaxation_times": {"field along a": 1.55, "field along c": 3.88, "mean": 2.33}}}, "largest_change_of_a_component_with_finer_meshes_and_sheets_in_r²SCAN": {"equal_mean_free_paths": {"1e-10_m3_C": 0.009, "percent_of_the_largest_component": 0.6}, "equal_relaxation_times": {"1e-10_m3_C": 0.032, "percent_of_the_largest_component": 0.8}}}, "copper_calculated_likewise": {"Hall_coefficient_at_295_K_1e-10_m3_C": {"with_the_phonons'_scattering": {"r²SCAN": -0.399, "PBEsol": -0.389, "RPBE": -0.477}, "equal_mean_free_paths": {"r²SCAN": -0.357, "PBEsol": -0.358, "LAK": -0.35, "HSE06": -0.375}, "equal_relaxation_times": {"r²SCAN": -0.452, "PBEsol": -0.453, "LAK": -0.444, "HSE06": -0.472}}, "transverse_magnetoresistance_at_100_T_nm_percent": {"r²SCAN": 0.027, "PBEsol": 0.027, "LAK": 0.027, "HSE06": 0.028}}, "structure_in_r²SCAN": {"conventional_cell": {"lengths_A": [7.0275, 7.0275, 4.0025], "angles_deg": [90.0, 90.0, 120.0]}, "primitive_vectors_A": [[7.0275, 0.0, 0.0], [-3.5137, 6.086, 0.0], [0.0, 0.0, 4.0025]], "fractional_sites": [["Y", 0.4148, 0.0, 0.0], ["Y", 0.0, 0.4148, 0.0], ["Y", 0.5852, 0.5852, 0.0], ["Cu", 0.0, 0.0, 0.0], ["Cu", 0.3333, 0.6667, 0.5], ["Cu", 0.6667, 0.3333, 0.5], ["Al", 0.7667, 0.0, 0.5], ["Al", 0.0, 0.7667, 0.5], ["Al", 0.2333, 0.2333, 0.5]]}, "notes_on_the_results": {"doubts": ["In HSE06 the program warned of a possible lower state, with a gap or unpaired spins, though true metals can get that warning too. None was searched for."]}, "run_times": ["r²SCAN relaxation of the crystal, with a search for lower electronic states, in our DFT code (9 atoms): 78 s on 32 vCPUs (AMD EPYC).", "r²SCAN Fermi sheets at 295 K, with their orbits in a magnetic field, in our DFT code (9 atoms): 395 s on 16 vCPUs (Intel Xeon).", "r²SCAN Fermi sheets at 0 K, with their orbits in a magnetic field, in our DFT code, 2 runs (9 atoms): 44 to 101 s each on 16 vCPUs (Intel Xeon).", "PBEsol Fermi sheets at 295 K, with their orbits in a magnetic field, in our DFT code (9 atoms): 269 s on 16 vCPUs (Intel Xeon).", "LAK Fermi sheets at 295 K, with their orbits in a magnetic field, in our DFT code (9 atoms): 119 s on 16 vCPUs (AMD EPYC).", "HSE06 Fermi sheets at 295 K, with their orbits in a magnetic field, in our DFT code (9 atoms): 240 s on 16 vCPUs (AMD EPYC).", "r²SCAN with spin–orbit coupling Fermi sheets at 295 K, with their orbits in a magnetic field, in our DFT code, in which at least one calculation stopped for want of memory: 201 s on 16 vCPUs (Intel Xeon).", "r²SCAN with spin–orbit coupling Fermi sheets at 295 K, with their orbits in a magnetic field, in our DFT code (9 atoms): 155 s on 16 vCPUs (Intel Xeon).", "r²SCAN with spin–orbit coupling Fermi sheets at 295 K, for the sum over their triangles, in our DFT code (9 atoms): 800 s on 16 vCPUs (Intel Xeon)."]}